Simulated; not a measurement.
{"formula": "VWP4", "space_group": "Cm", "property": "electric field gradients and quadrupole couplings", "method": {"name": "r²SCAN", "program": "dft", "known_error": "In our tests on 74 crystals, none a known magnet or with a U, 83 quadrupole couplings lay typically 10% from the measured ones, but small ones can be far off, and in four salts with nearly degenerate d orbitals Fe's Mössbauer splittings were mostly 1.6 to 3 times too large."}, "notes": ["The gradients are for atoms at rest. Vzz is the tensor's principal value of largest size. A coupling is the size of eQVzz/h, for the isotope's tabulated quadrupole moment Q (Stone, IAEA, INDC(NDS)-0833, 2021). A site's number counts its element's sites in the structure's order.", "Spin–orbit coupling is left out, which can move the gradients at and beside W. In our tests it moved some heavy elements' by next to nothing, and Bi's in Bi₂Se₃ by over half.", "At W, P1, P2, P3 and P4, a coarser mesh of k-points may change the gradient by up to a quarter, or by 0.04 × 10²¹ V/m² where it is small.", "We haven't compared a gradient at W with measurement, so the known error doesn't cover it.", "The gradients are those of the magnetic state, whose order, uneven filling of the orbitals or slight distortion can give a site a gradient or an asymmetry that the structure's symmetry forbids. Where it makes a site's atoms differ, the largest is given. An NQR line leaves out the hyperfine field of that order, which would split it."], "caution": "The crystal's structure or ground state is in some doubt; see the notes after the results.", "structure": {"cell": {"a": 8.482, "b": 3.166, "c": 7.292, "beta": 119.2}, "sites": [["V", "2a", 0, 0, 0], ["W", "2a", 0.3172, 0, 0.4045], ["P", "2a", 0.0211, 0, 0.6812], ["P", "2a", 0.302, 0, 0.7369], ["P", "2a", 0.5572, 0, 0.2954], ["P", "2a", 0.7567, 0, 0.101]], "relaxed_in": "r²SCAN", "starting_structure": "a guess, made by putting other elements into another crystal's structure, and relaxing or resizing it with learned potentials"}, "values": {"sites": {"V": {"Vzz_1e21_V_per_m2": 2.99, "asymmetry": 0.45, "Vzz_axis": "along b", "isotope": "51V", "quadrupole_coupling_size_MHz": 3.76, "highest_NQR_line_MHz": 0.788}, "W": {"Vzz_1e21_V_per_m2": 16.0, "asymmetry": 0.28}, "P1": {"Vzz_1e21_V_per_m2": -6.78, "asymmetry": 0.38}, "P2": {"Vzz_1e21_V_per_m2": -6.56, "asymmetry": 0.79}, "P3": {"Vzz_1e21_V_per_m2": -2.48, "asymmetry": 0.01}, "P4": {"Vzz_1e21_V_per_m2": -2.58, "asymmetry": 0.02}}}, "ground_state": {"method": "r²SCAN", "program": "dft", "energy_above_hull_meV_per_atom": 10, "magnetic_order": "ferromagnetic"}, "notes_on_the_results": {"notes": ["By Löwdin's projections, V's d orbitals hold 4.09 electrons, and dxy + dx²−y² − (dxz + dyz)/2 − dz² is +0.11, with z along the axis of Vzz. These counts move charge from anions to cations, so they compare only between sites with like neighbours, and to about 0.03 electron. A positive imbalance makes Vzz more positive, but uneven p orbitals, which aren't counted, often outweigh it.", "The remaining notes are on the crystal's structure and ground state.", "DFT often gives a metal weak moments that the real one lacks, so this one's may not be real."]}, "run_times": {"this_property": ["r²SCAN single point with electric field gradients, 2 runs (6 atoms, spin-polarised): 62 s (2,240 k-points) and 1.9 min (4,800 k-points) on 16 vCPUs (AMD EPYC).", "r²SCAN single point (6 atoms, 1,280 k-points, spin-polarised): 40 s on 16 vCPUs (AMD EPYC).", "Together these used 57 vCPU-minutes."]}}